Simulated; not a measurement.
{"formula": "Li2ScTiO4", "space_group": "Imm2", "property": "refractive index and optical absorption", "method": {"name": "r²SCAN+U by independent particles, moved to HSE06's gap, without excitons, local fields, phonons or spin–orbit coupling", "program": "dft", "known_error": "We have no test on magnets, and in our tests on 54 other crystals with direct gaps over 1.2 eV, it missed the refractive index measured below the gap by 3% on average."}, "notes": ["In a magnet one shift for all transitions is crude, and those within an ion's own shell, which colour many such crystals, are missing.", "HSE06 can hold up moments and open a false gap in a compound that is really a metal, as many with one d electron or a mixed valence are.", "The onsets share the error of HSE06's gap. In our tests on seven magnetic oxides of Ti or V, HSE06's gap was 0.9 to 2.2 eV wider than the measured one.", "The remaining notes are on the crystal's structure and ground state.", "r²SCAN+U can choose the wrong magnetic order, or give one to a crystal that really has none.", "A U can give moments to a compound with one d electron that really has none, as it does the metal SrVO₃, and VO₂, whose ions really pair.", "With a U, an order of the d orbitals can distort a crystal far more than it really does."], "caution": "Some of these results are doubtful; see the notes after them.", "values": {"refractive_index_at_long_wavelengths": 2.04, "electronic_permittivity": 4.15, "refractive_index_at_589_nm": 2.12, "refractive_index_at_589_nm_by_polarisation": {"along a": 2.1, "along b": 2.16, "along c": 2.08}, "birefringence_at_long_wavelengths": 0.05, "birefringence_at_589_nm": 0.084, "abbe_number": null, "onset_of_direct_absorption_at_1_per_μm_eV": 3.2, "onset_above_band_gap_eV": 1.35, "onset_of_direct_absorption_at_10_per_μm_eV": 3.47, "direct_absorption_at_589_nm_per_μm": 0.11, "efficiency_of_an_ideal_solar_cell_0.5_μm_thick_by_direct_absorption_percent": 6.1}, "structure": {"cell": {"a": 4.041, "b": 4.214, "c": 9.077}, "sites": [["Li", "2a", 0, 0, 0], ["Li", "2b", 0, 0.5, 0.2949], ["Sc", "2a", 0, 0, 0.5315], ["Ti", "2b", 0, 0.5, 0.767], ["O", "2a", 0, 0, 0.2869], ["O", "2a", 0, 0, 0.7629], ["O", "2b", 0, 0.5, 0.5358], ["O", "2b", 0, 0.5, 0.9968]], "relaxed_in": "r²SCAN+U (U = 1.4 eV on Ti)", "starting_structure": "a calculated one, made by putting other elements into a structure from the Materials Project or the Crystallography Open Database and relaxing it with the learned potential PET-OMat"}, "ground_state": {"method": "r²SCAN+U", "program": "dft", "energy_above_hull_meV_per_atom": 6, "magnetic_order": "antiferromagnetic"}, "notes_on_the_results": {"notes": ["Every transition is moved up by 0.86 eV, which makes the least direct gap 1.88 eV, as in HSE06. The band gap in HSE06 is 1.84 eV, and without phonons nothing is absorbed between the two.", "The transition across r²SCAN+U's least direct gap is forbidden or nearly so: its Kane energy 2|p|²/m is under 0.01 eV. No transition at that point up to 3.0 eV higher has a mean Kane energy of 1 eV.", "Direct absorption that is under 1 per μm, but can still matter in a thick piece, begins at the least direct gap of 1.88 eV.", "Some polarisation reaches 1 per μm at 2.24 eV, but from 2.35 to 3.12 eV none does, and only at 3.30 eV do they all. By axis, it is first reached at 2.24 eV along a, 3.12 eV along b and 3.22 eV along c. In between, the strongest absorption falls back to 0.42 per μm, at 2.69 eV.", "Up to 9 eV, the mean ε₂, smoothed by 0.1 eV, has peaks of 3.0 at 3.6 eV, 0.79 at 4.5 eV, 3.9 at 7.0 eV and 5.4 at 8.0 eV.", "Light of 589 nm lies above the direct gap, so the index there is the real part of a complex one, which we haven't tested and which can change fast with the wavelength. The mean index rises by 0.0528 from 656 to 486 nm, for an Abbe number of 21.1, which doesn't count, since the crystal absorbs at or near those wavelengths.", "Sunlight (AM1.5G) offers 18.4 mA/cm² above the band gap of 1.84 eV, of which a film 500 nm thick on a mirror, with no reflection at its front, absorbs 4.4. With only the radiative loss of a perfect absorber with that gap, a film's efficiency would be 6.1%.", "The order of its spins splits polarisations that the given structure makes alike, so the spread of the onsets is unsure, and the birefringence may owe something to that order.", "A weaker band lies below the main absorption, and the onset at 1 per μm may be either's.", "The remaining notes are on the crystal's structure and ground state.", "The crystal's relaxation began in space group I-4m2 with 8 atoms in the primitive cell, and didn't keep that symmetry.", "The pattern of the opposed spins is in doubt, since the order that was lowest in rougher runs seems to lack a change of structure by which the ground state gained.", "Against the structure on which the magnetic orders were first compared, the lowest one's relaxation strains the crystal by up to 2.4% and shifts atoms by up to 0.21 Å."]}, "run_times": {"this_property": ["HSE06 single point with band energies (16 atoms, 60 k-points, bands at 6 k-points, spin-polarised): 69 s on 16 vCPUs (Intel Xeon).", "r²SCAN+U single point with independent-particle optics (16 atoms, 256 k-points, 64-point k-mesh for the optics, 112 bands, k·p interpolation between the k-points, spin-polarised): 59 s on 16 vCPUs (AMD EPYC).", "r²SCAN+U single point with independent-particle optics (16 atoms, 256 k-points, 1 k-point for the optics, 40 empty bands, spin-polarised): 59 s on 16 vCPUs (Intel Xeon).", "Together these used 50 vCPU-minutes."]}}